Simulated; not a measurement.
{"property": "capture of carriers at a defect's level", "host": "rutile SnO₂", "formula": "SnO2", "space_group": "P4_2/mnm", "defect": "Al on a site of Sn", "symbol": "Al_Sn", "level": "(0/-1)", "series": ["Capture at the levels of Al_Sn in rutile SnO₂", "Capture at the (0/-1) level of Al_Sn in rutile SnO₂, alone and with a neighbouring defect", "Capture at the (0/-1) level of defects on a site of Sn in rutile SnO₂", "Capture at the (0/-1) level of Al on a cation's site, in several hosts"], "method": "Every value is calculated by DFT, and not measured, in our plane-wave PAW DFT code. Each is under its method's name: the screened hybrid HSE06; DD-r²SCAN, which is r²SCAN with a share of 1/ε∞ = 0.243 of unscreened exact exchange; the middle-range hybrid HISS; or plain r²SCAN, whose gap is too narrow. The cell has 120 sites, on r²SCAN's lattice, with one mean-value k-point and smooth cutoffs centred on 510 eV (HSE06 and HISS) and 540 eV (DD-r²SCAN and r²SCAN). Each charge's start came from a search of many sites, shapes and spins in r²SCAN and HSE06, on an earlier build. HSE06 relaxed those starts. To find two states that a downhill path joins, one charge's structure is then given the other charge and relaxed. Each method relaxed both states at those spins, and followed each along the line through the minima, with closed shells kept unpolarised. Lower electronic states were searched for at both minima's structures, and not at the other points. The points take a looser SCF tolerance than the default, which moved a test's energy by under 0.2 meV. Where the carrier leaves its orbital on the defect, the difference of the two curves is extended as a straight line. Levels have Kumagai and Oba's correction (Phys. Rev. B 89, 195205), and count from that method's own band edges. The ions beyond the cell are added, as a second vibration that a point charge displaces, to the relaxation energies, Huang–Rhys factors, light, barriers and cross-sections. Cross-sections follow Alkauskas, Yan and Van de Walle (Phys. Rev. B 90, 075202), on each method's anharmonic curves. All take HSE06's electron–phonon coupling with the bands within 26 meV of the edge, uncorrected for the cell's charge, and a point charge's Sommerfeld factor at HSE06's harmonic mean mass. That analysis is by our own code. There is no spin–orbit coupling, dispersion term, vibrational entropy or narrowing of the gap by vibrations.", "lab_check": {"result": "This kind missed most of the marks that were set before it was compared with measurements. Only its levels passed. The figures are HSE06's, mostly for Si, Ge and GaN, and no gate oxide or silicon nitride was checked.", "levels": "Passed in HSE06 and DD-r²SCAN, and missed in the other two. 55 of 57 were found, and missed by 0.13 eV on average (10% of the gap), and by up to 0.67. DD-r²SCAN's missed by 0.13, HISS's by 0.18 and r²SCAN's by 0.28. Differences within a host missed by 0.14 eV, which is 90% of their mean size, though those over 0.2 eV had the right sign in 93% of pairs. The only three in oxides (Ga₂O₃ and ZnO) were all about 0.4 eV too shallow (34 to 71% of their depth). HSE06's gaps of GaN and AlN are 8% too narrow, and the other hybrids' 5 to 16% too wide. Oxides' gaps may be further off.", "relaxation_energies": "Missed. 20 were too large by 0.17 eV on average (53% of the measured mean), as an offset and not a factor, and the other hybrids' were larger still. In GaN about 0.07 eV of that comes from how the measured ones are defined. Changes within a host were good to 28%, and those over 0.1 eV had the right sign in 96% of pairs. Ten phonon energies were 37% too low, largely as they leave out the ions beyond the cell.", "light": "Missed. All 16 energies were too low, by 0.45 eV on average (17%; DD-r²SCAN's missed by 12% and HISS's by 11%) and by up to 1.3 in ZnO, though changes over 0.2 eV within a host all had the right sign. Ten widths in GaN were within 11% on average, but their order was unreliable.", "cross_sections": "Missed badly. 30 of 44 got a value. The 16 that release under three times their relaxation energy were off by a median factor of 10, and by up to 10⁵. The other 14 were off by a median factor of about 6,000, and by up to 10¹⁰ or more, nearly all too low, as were all 7 at attractive centres.", "barriers": "Missed. The cross-sections' own had a value for only 11, which missed by 0.02 eV on average, or as much as their size. Of the 16 classical barriers on the curves, 8 were under 0.1 eV, and the rest were 0.12 to 2.3 eV. So a high barrier or a small cross-section here doesn't show that the real capture is slow."}, "known_error": "A random sample, of 69 levels of 25 defects, was repeated in HSE06 in a cell about twice as large, at one k-point. In gaps over 2 eV the levels moved by 0.3% of the gap on average, the relaxation energies by 1.5% of their mean and the barriers by 5% of theirs. In narrower gaps those were 1.3%, 7% and 27%, the last mostly in a few cases. Cross-sections typically moved under twofold, but at worst by over 10⁵ (in Ge). By the later, fuller set of those repeats, about one in nine distances between the minima, and one in seven Huang–Rhys factors, moved by 10% or more. Searching 26 crossings in all coordinates changed their barriers by about 20% of their mean, and lowered 5 by over 0.1 eV. In a small cell, VASP's HSE06 repeated 172 sums of the two relaxation energies to 0.3% of their mean in the wider gaps, and to 0.5% in the narrower. In one more it ended in another electronic state, and was 55% higher. A barrier that rests on an extended curve is rough. Searching 61 defects again, with three times the random moves, found a lower state at 7 of their 183 stable charges (4%).", "definitions": "Q is the mass-weighted distance along the straight line from the higher charge's minimum (x = 0) to the lower's (x = 1). A charge's relaxation energy is its energy at the other's structure above its own minimum. Its phonon energy is from the cell's curvature along Q about that minimum, and its Huang–Rhys factor counts the phonons in its relaxation. A barrier on the curves is the least classical energy at which the two states meet, with the carrier at its band's edge. Tunnelling or a crossing off the line can make a real activation energy far lower, and a repulsive centre's field adds to it. Marcus's is (released − λ)²/4λ, for the mean relaxation energy λ, where the two are within twofold. A capture is inverted if it releases more than the final charge's relaxation energy. Light's energies are vertical ones, between the level and that band's edge. They're given where they lie in the gap and both charges keep the carrier on the defect, and don't show that it glows. A width is at half height, for a Gaussian. It takes one vibration along the line for all those in the cell, and so is narrower than they would give wherever soft and stiff ones both take part. A cross-section is for direct capture by many phonons alone, into one final structure, and is the coefficient over √(3kT/m), with the density-of-states mass. It leaves out capture through excited or hydrogen-like states, other vibrations, Auger capture and light, so a real one can be far larger. The carrier is taken to be in its band, though many oxides trap holes by themselves. A host's atom between the sites, with an empty site beside it, has sometimes just swung aside by about 1 Å, with its bonds whole. A small v is a vacancy.", "notes_with_values_in_HSE06_unless_they_name_another_method": ["Some of these results are doubtful; see the notes after them."], "band_gap_eV": {"HSE06": 2.86, "DD-r²SCAN": 3.99, "HISS": 4.05, "r²SCAN": 1.78}, "level_above_valence_band_eV": {"HSE06": 0.76, "DD-r²SCAN": 1.42, "HISS": 1.42, "r²SCAN": 0.2}, "distance_between_the_minima_u½Å": {"HSE06": 2.72, "DD-r²SCAN": 2.92, "HISS": 3.04, "r²SCAN": 0.76}, "longest_move_of_an_atom_Å": {"HSE06": 0.19, "DD-r²SCAN": 0.21, "HISS": 0.22, "r²SCAN": 0.02}, "part_of_each_relaxation_energy_from_ions_beyond_the_cell_eV": 0.28, "states": [{"charge": 0, "net_spin_μB": 1, "structure_in_HSE06": "One Al lies on a 6-fold site of Sn, with 6 O at 1.85 to 2.13 Å.", "relaxation_is_a_rough_one_from_an_extended_curve_in": "HSE06 and r²SCAN", "relaxation_energy_eV": {"HSE06": 1.04, "DD-r²SCAN": 1.07, "HISS": 1.38, "r²SCAN": 0.34}, "phonon_energy_meV": {"HSE06": 30, "DD-r²SCAN": 31, "HISS": 32, "r²SCAN": 28}, "Huang_Rhys_factor": {"HSE06": 29.0, "DD-r²SCAN": 29.0, "HISS": 38.0, "r²SCAN": 5.9}}, {"charge": -1, "net_spin_μB": 0, "structure_in_HSE06": "One Al lies on a 6-fold site of Sn, with 6 O at 1.96 to 1.99 Å.", "relaxation_energy_eV": {"HSE06": 1.27, "DD-r²SCAN": 1.39, "HISS": 1.47, "r²SCAN": 0.38}, "phonon_energy_meV": {"HSE06": 35, "DD-r²SCAN": 35, "HISS": 35, "r²SCAN": 39}, "Huang_Rhys_factor": {"HSE06": 31.0, "DD-r²SCAN": 35.0, "HISS": 38.0, "r²SCAN": 6.2}}], "electron_capture": {"reaction": "Al_Sn(0) + e⁻ → Al_Sn(-1)", "centre": "neutral", "energy_released_eV": {"HSE06": 2.1, "DD-r²SCAN": 2.56, "HISS": 2.63, "r²SCAN": 1.58}, "Marcus's_barrier_eV": {"HSE06": 0.19, "DD-r²SCAN": 0.36, "HISS": 0.25, "r²SCAN": 1.01}, "emitted_light_eV": {"HSE06": 0.83, "DD-r²SCAN": 1.18, "HISS": 1.16, "r²SCAN": 1.19}, "its_width_at_0_K_eV": {"HSE06": 0.55, "DD-r²SCAN": 0.56, "HISS": 0.57, "r²SCAN": 0.39}, "absorbed_light_that_frees_the_carrier_eV": {"DD-r²SCAN": 3.64, "HISS": 4.0}, "doubts_on_the_cross_section": "The coupling along the line is very weak, as it is where symmetry forbids it, so other vibrations, or a band just past the edge, may carry the capture.", "direct_multiphonon_cross_section_at_300_K_cm²": {"HSE06": 3.2e-21, "DD-r²SCAN": 1.9e-22, "HISS": 2.7e-22, "r²SCAN": "under 1e-24"}, "its_range_among_the_hybrids_in_decades": 1.2, "in_HSE06": {"coupling_eV_per_u½Å": 0.0005, "coupling_taken_at": "Al_Sn(0)", "Sommerfeld_factor_at_300_K": 1.0, "coefficient_at_300_K_cm³_per_s": 7.9e-14, "cross_section_cm²": {"150 K": 1.3e-21, "450 K": 6.4e-21}, "its_activation_energy_near_300_K_eV": 0.04}}, "hole_capture": {"reaction": "Al_Sn(-1) + h⁺ → Al_Sn(0)", "centre": "attractive", "energy_released_eV": {"HSE06": 0.76, "DD-r²SCAN": 1.42, "HISS": 1.42, "r²SCAN": 0.2}, "barrier_rests_on_an_extended_curve_in": "HSE06, DD-r²SCAN, HISS and r²SCAN", "barrier_on_the_curves_eV": {"HSE06": 0.02, "DD-r²SCAN": 0.01, "HISS": 0.0, "r²SCAN": 0.02}, "Marcus's_barrier_eV": {"HSE06": 0.03, "DD-r²SCAN": 0.01, "HISS": 0.0, "r²SCAN": 0.02}, "emitted_light_eV": {"DD-r²SCAN": 0.35}, "absorbed_light_that_frees_the_carrier_eV": {"HSE06": 2.03, "DD-r²SCAN": 2.81, "HISS": 2.89, "r²SCAN": 0.59}, "doubts_on_the_cross_section": "A value over 3.1e-14 cm² passes what s-wave scattering allows at 300 K, so it only shows that the capture is very fast.", "direct_multiphonon_cross_section_at_300_K_cm²": {"HSE06": 1.4e-12, "DD-r²SCAN": 2.7e-12, "HISS": 3.3e-12, "r²SCAN": 2.4e-13}, "its_range_among_the_hybrids_in_decades": 0.4, "in_HSE06": {"coupling_eV_per_u½Å": 0.1, "coupling_taken_at": "Al_Sn(0)", "Sommerfeld_factor_at_300_K": 17.0, "coefficient_at_300_K_cm³_per_s": 1.3e-05, "cross_section_cm²": {"150 K": 2.7e-12, "450 K": 9e-13}, "its_activation_energy_near_300_K_eV": -0.03}}, "agreement_between_methods": {"the_level_lies": {"in the gap's lower half": "HSE06, DD-r²SCAN, HISS and r²SCAN"}, "the_lower_barrier_on_the_curves_is": {"the hole's": "HSE06, DD-r²SCAN, HISS and r²SCAN"}, "the_electron's_capture_is": {"inverted": "HSE06, DD-r²SCAN, HISS and r²SCAN"}, "the_hole's_capture_is": {"not inverted": "HSE06 and r²SCAN", "inverted": "DD-r²SCAN and HISS"}, "range_of_λ_among_the_hybrids_as_percent_of_its_mean": 21}, "atoms_in_HSE06": {"orbital_that_takes_the_carrier": "By Löwdin's projections at x = 0.5 and one k-point, which can make like atoms differ, it has 66% on O6 (mostly p), 5% on O4 (mostly p) and 5% on O2 (mostly p), and 2% on the half of the atoms that is furthest from the defect.", "bonds_and_near_distances_that_change_most_Å_from_0_to_-1": ["Sn2–O6 2.215 → 2.051", "Sn1–O6 2.214 → 2.051", "O6–Al1 2.125 → 1.986", "O1–Al1 1.855 → 1.987", "Sn2–O8 2.028 → 2.097", "O7–Sn1 2.028 → 2.097"], "columns": "atom | place at x = 0, in Å from the defect's middle | move to x = 1, in Å | moments at x = 0 and 1, in μB | Bader charges likewise", "nearest_atoms": ["Al1 | 0.00 0.00 0.00 | 0.14 0.14 0.00 | 0.01 0.00 | 2.59 2.59", "O1 | -1.32 -1.30 0.00 | 0.05 0.04 0.00 | 0.00 0.00 | -1.42 -1.39", "O2 | -0.75 1.02 1.48 | 0.00 0.01 0.02 | 0.02 0.00 | -1.40 -1.41", "O3 | -0.75 1.02 -1.48 | 0.00 0.01 -0.02 | 0.02 0.00 | -1.40 -1.41", "O4 | 1.02 -0.76 -1.48 | 0.01 0.00 -0.03 | 0.03 0.00 | -1.40 -1.41", "O5 | 1.02 -0.76 1.48 | 0.01 0.00 0.03 | 0.02 0.00 | -1.40 -1.41", "O6 | 1.51 1.50 0.00 | 0.04 0.04 0.00 | 0.83 0.00 | -0.81 -1.39", "Sn1 | 2.56 2.54 1.65 | -0.08 -0.08 -0.07 | 0.01 0.00 | 2.62 2.62", "Sn2 | 2.56 2.54 -1.65 | -0.08 -0.08 0.07 | 0.01 0.00 | 2.62 2.62", "O7 | 3.45 3.44 3.23 | -0.02 -0.03 -0.05 | 0.00 0.00 | -1.32 -1.32", "O8 | 3.45 3.44 -3.23 | -0.02 -0.03 0.05 | 0.00 0.00 | -1.32 -1.32"]}, "curves_in_HSE06": {"columns": "x | Q in u½Å | the cell's energy in eV above its own minimum, of Al_Sn(0) | of Al_Sn(-1). Brackets mark a point that the curve leaves out, as one charge's electrons are changing their state there or before it, and a dash one that wasn't obtained.", "points": ["-1.76 | -4.77 | 2.605 | 6.397", "-1.29 | -3.51 | 1.402 | 4.621", "-0.85 | -2.31 | 0.603 | 3.124", "-0.43 | -1.16 | 0.151 | 1.932", "0.00 | 0.00 | 0.000 | 0.987", "0.25 | 0.68 | 0.049 | 0.570", "0.50 | 1.36 | 0.183 | 0.260", "0.75 | 2.04 | (0.351) | 0.067", "1.00 | 2.72 | (0.472) | 0.000", "1.36 | 3.71 | (0.686) | 0.153", "1.72 | 4.66 | (1.153) | 0.618", "2.06 | 5.59 | (1.944) | 1.420", "2.40 | 6.53 | (3.130) | 2.624"]}, "host_crystal": {"primitive_cell_Å": ["0.0000 0.0000 3.2007", "4.7596 0.0000 0.0000", "0.0000 4.7596 0.0000"], "supercell_matrix": [[-2, 2, -1], [2, -1, -2], [-2, -2, 1]], "nearest_image_Å": 12.4, "means_over_directions_in_r²SCAN": {"optical_permittivity": 4.12, "static_permittivity": 11.2, "mean_longitudinal_optical_phonon_meV": 79}, "masses_of_one_band_and_valley_in_HSE06": {"electron": {"density_of_states": 0.23, "harmonic_mean": 0.23}, "hole": {"density_of_states": 1.4, "harmonic_mean": 1.4}}}, "notes_on_the_results": {"notes_with_values_in_HSE06_unless_they_name_another_method": ["In HSE06, DD-r²SCAN and HISS the carrier changes its orbital on the defect between the minima. The curves keep to one orbital, so barriers beyond that change are less sure."]}, "run_times": ["HSE06 relaxation and search for lower electronic states in our DFT code, 3 runs (120 atoms): 22 to 24 s each on one H100.", "HSE06 in our DFT code: both charges' relaxations, the points of both curves, and the searches for lower electronic states (120 atoms): 141 s on one H100.", "HSE06 relaxation of the perfect supercell, and band edges in the primitive cell, in our DFT code (120 atoms): 16 s on one H200.", "HSE06 electron–phonon couplings with the band edges in our DFT code (120 atoms): 97 s on one H100.", "DD-r²SCAN in our DFT code: both charges' relaxations, the points of both curves, and the searches for lower electronic states (120 atoms): 164 s on one H100.", "DD-r²SCAN relaxation of the perfect supercell, and band edges in the primitive cell, in our DFT code (120 atoms): 12 s on one H200.", "HISS in our DFT code: both charges' relaxations, the points of both curves, and the searches for lower electronic states (120 atoms): 230 s on one H100.", "HISS relaxation of the perfect supercell, and band edges in the primitive cell, in our DFT code (120 atoms): 22 s on one H200.", "r²SCAN in our DFT code: both charges' relaxations, the points of both curves, and the searches for lower electronic states (120 atoms): 516 s on 32 vCPUs (AMD EPYC 9755).", "r²SCAN relaxation of the perfect supercell, and band edges in the primitive cell, in our DFT code (120 atoms): 14 s on 32 vCPUs (Intel Xeon)."]}